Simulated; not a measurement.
{"formula": "HfZrS", "space_group": "C2/m", "property": "relaxed structure and formation energy", "method": {"name": "r²SCAN", "program": "dft", "known_error": "On compounds other than oxides and halides in our tests, it missed measured formation enthalpies by 0.06 eV per atom and volumes by 1.6% on average. Its competing phases and elements may have used any of our builds. Put on one zero, their energies agreed within 0.13 meV per atom in nine of ten, but about one magnetic run in fifty ended in another state."}, "notes": ["A learned potential took the relaxation's first steps, and DFT finished it. No distortion of lower symmetry was looked for, except any that an order of spins or orbitals brings, so the crystal may be unstable against one.", "The values with spin–orbit coupling rest on a further run, with no atom moved. All the others leave it out.", "The hull is built from a list of measured and predicted phases of these elements, in the same method. Most of those were relaxed by a learned potential and then loosely by DFT, which in a few left the potential's cell as it was.", "In our tests the cohesive energies of 22 transition metals missed by 0.4 eV per atom on average, and a compound carries its elements' errors in proportion.", "The states at the Fermi level are averaged over about 0.1 eV.", "The formation energy is relative to hcp Hf, ω-Zr (lower in r²SCAN than its usual form) and orthorhombic S₈.", "Our list of phases has no other structure of this formula, so none was compared."], "structure": {"cell": {"a": 12.856, "b": 3.476, "c": 6.02, "beta": 117.93}, "sites": [["Hf", "4i", 0.1048, 0, 0.4386], ["Zr", "4i", 0.3934, 0, 0.0601], ["S", "4i", 0.2511, 0, 0.2558]], "relaxed_in": "r²SCAN", "before_relaxation": {"source": "a calculated one from the Alexandria database", "space_group": "C2/m", "cell": {"a": 12.843, "b": 3.487, "c": 6.056, "beta": 118.11}, "sites": [["Hf", "4i", 0.1057, 0, 0.4385], ["Zr", "4i", 0.3924, 0, 0.0599], ["S", "4i", 0.2512, 0, 0.2567]]}}, "values": {"formation_energy_eV_per_atom": -1.192, "energy_above_hull_meV_per_atom": 48, "cohesive_energy_eV_per_atom": 6.19, "band_gap_eV": 0.0, "states_at_fermi_level_per_eV_per_atom": 0.27, "unenhanced_sommerfeld_coefficient_mJ_per_K2_per_mol_of_atoms": 0.65, "density_g_per_cm3": 8.43, "volume_Å3_per_atom": 19.81, "magnetic_order": "none", "formation_energy_with_spin_orbit_eV_per_atom": -1.191, "band_gap_with_spin_orbit_eV": 0.0, "states_at_fermi_level_with_spin_orbit_per_eV_per_atom": 0.28, "dimensions_of_bonding": 3, "is_polar": false, "nearest_neighbours_Å": {"Hf–S": 2.58, "Zr–S": 2.6}, "neighbours": {"Hf": "3 S (2 at 2.58 and 1 at 2.59 Å), 3 Hf (1 at 3.11 and 2 at 3.48 Å) and 6 Zr (2 at 3.13, 2 at 3.47 and 2 at 3.48 Å)", "Zr": "3 S at 2.60 Å, 6 Hf (2 at 3.13, 2 at 3.47 and 2 at 3.48 Å) and 3 Zr (1 at 3.15 and 2 at 3.48 Å)", "S": "3 Hf (2 at 2.58 and 1 at 2.59 Å) and 3 Zr at 2.60 Å [SHf₃Zr₃ octahedron, angles 84 to 97°]"}, "lowest_mixture_of_other_formulas": [{"formula": "ZrS", "space_group": "P-6m2", "share_of_atoms": 0.667, "formation_energy_eV_per_atom": -1.859, "structure_is_by_analogy": true}, {"formula": "Hf", "share_of_atoms": 0.333}], "energy_above_that_mixture_meV_per_atom": 48}, "notes_on_the_results": {"notes": ["Through its 3 S, Hf shares edges with 2 Hf and 1 Zr, and corners with 2 Hf (Hf–S–Hf 85°) and 7 Zr. Through its 3 S, Zr shares edges with 1 Hf and 2 Zr, and corners with 7 Hf and 2 Zr (Zr–S–Zr 84°).", "No lower state came from starting with parallel spins.", "Its electrons could fill whole bands, but these overlap the next by at least 0.72 eV."]}, "run_times": {"relaxation_and_ground_state": ["The learned potential PET-MAD, first guess at the structure, which DFT may not use (6 atoms): 12 s on 4 vCPUs (AMD EPYC).", "r²SCAN single point, 5 runs (6 atoms): from 11 s (80 k-points, spin-polarised) to 28 s (768 k-points) on 4 vCPUs, summing to 84 s.", "r²SCAN relaxation (6 atoms, 324 k-points, 5 steps): 11 s on 16 vCPUs (AMD EPYC).", "r²SCAN single point with band energies (6 atoms, 384 k-points, bands at 483 k-points): 10 s on 16 vCPUs (AMD EPYC).", "r²SCAN single point with density of states (6 atoms, 225 k-points, 1,800-point k-mesh for the density of states): 10 s on 16 vCPUs (AMD EPYC).", "r²SCAN+SOC single point with density of states (6 atoms, 225 k-points, 1,800-point k-mesh for the density of states): 28 s on 16 vCPUs (AMD EPYC).", "Together these used 22 vCPU-minutes."]}}